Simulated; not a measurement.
{"formula": "Li2CaCeTe4", "space_group": "P2/m", "property": "effective masses", "method": {"name": "r²SCAN+rVV10 without spin–orbit coupling or phonons, as the bare bands' conductivity masses, averaged over each edge's carriers at 300 K", "program": "The DFT code and BoltzTraP2 26.3.1"}, "notes": ["A carrier's mass is the harmonic mean over directions.", "The distance to the next band is the least at one k-point, among the states within 0.1 eV of the edge.", "Spin–orbit coupling on its heavy atoms can change the masses markedly.", "Values are capped at 50 mₑ. A heavier mass is only rough, and the interpolation's noise can make it far too light.", "Coordinates of k are in the reciprocal axes of the conventional cell.", "The remaining notes are on the crystal's structure and ground state.", "r²SCAN leaves the 4f electron of trivalent Ce at the Fermi level, which can make an insulator a metal. A partly filled 4f shell has several states in r²SCAN, and a calculation can end in one that is up to 0.1 eV per atom above the lowest.", "Without spin–orbit coupling, a narrow gap in r²SCAN+rVV10 of a compound of Sb, Te, Hg or Tl can be too wide as well as too narrow.", "With spin–orbit coupling a gap in r²SCAN+rVV10 is usually too narrow, so it needn't be nearer the real one than the gap without."], "caution": "Some of these results are doubtful; see the notes after them.", "structure": {"cell": {"a": 7.393, "b": 4.424, "c": 7.577, "beta": 109.61}, "sites": [["Li", "1a", 0, 0, 0], ["Li", "1f", 0, 0.5, 0.5], ["Ca", "1e", 0.5, 0.5, 0], ["Ce", "1g", 0.5, 0, 0.5], ["Te", "2m", 0.2428, 0, 0.7405], ["Te", "2n", 0.2414, 0.5, 0.2539]], "relaxed_in": "r²SCAN+rVV10", "starting_structure": "a calculated one from the Alexandria database"}, "values": {"electron_mass_mₑ": 42, "electron_masses_by_direction_mₑ": {"along b": 15, "at 6° from the normal to the bc plane": "over 50", "at 6° from c": "over 50"}, "electron_density_of_states_mass_mₑ": 41, "effective_density_of_conduction_states_at_300_K_per_cm3": 6.6e+21, "conduction_bottom_at": "zone-boundary point k = (0, 0, 0.5)", "distance_to_the_next_conduction_band_eV": 0.0, "hole_mass_mₑ": 1.2, "hole_masses_by_direction_mₑ": {"at 12° from the normal to the bc plane": 0.66, "at 12° from c": 2.1, "along b": 2.4}, "hole_density_of_states_mass_mₑ": 3.2, "effective_density_of_valence_states_at_300_K_per_cm3": 1.4e+20, "valence_top_at": "near k = (0.09, 0.07, −0.15)", "distance_to_the_next_valence_band_eV": 0.05}, "ground_state": {"method": "r²SCAN+rVV10", "program": "dft", "energy_above_hull_meV_per_atom": 91, "magnetic_order": "none"}, "notes_on_the_results": {"notes": ["The conduction band comes within 0.02 eV of its bottom at a point near k = (0.09, 0.07, −0.15) too.", "Electrons, whose edge lies at the zone-boundary point k = (0, 0, 0.5): 14.6 mₑ along b, 590 at 6° from the normal to the bc plane and 880 at 6° from c, with a harmonic mean of 42.0. Their band comes within 0.02 eV of that edge at a point near k = (0.09, 0.07, −0.15), where the gap counts as direct. Their density-of-states mass, with all bands and valleys, is 41.0 mₑ. At the edge's own wavevector, the next band lies 0.14 eV higher. Among the states within 0.1 eV of the edge, that vertical distance falls to zero.", "HSE06 puts the conduction bottom at zone-boundary point k = (0, 0.5, 0.5), so the electrons' masses may differ from these.", "The conduction band may be cerium's 4f, which r²SCAN misplaces.", "The remaining notes are on the crystal's structure and ground state.", "Its Ce comes out tetravalent, with no moment, which is doubtful in a compound without N, O, F or Cl: in our tests Ce was trivalent in all 30 such compounds that had a gap and a measured structure, though most of their formulas ask for that. So the real crystal, if it exists, may have moments on Ce, and then a narrower gap or none, whatever the method's usual error."], "on_the_method": {"known_error": "We have no test on bands as narrow as its electrons', whose masses depend strongly on the functional, and whose real carriers often hop as small polarons."}}, "run_times": {"this_property": ["r²SCAN+rVV10 single point with band energies, 5 runs (8 atoms, 96 k-points): from 8 s (bands at 275 k-points) to 15 s (bands at 320 k-points) on 16 vCPUs (Intel Xeon), summing to 61 s.", "r²SCAN+rVV10 single point with band energies, 2 runs (8 atoms, 96 k-points): 20 s (bands at 2 k-points) and 24 s (bands at 21 k-points) on 4 vCPUs (Intel Xeon).", "BoltzTraP2, band interpolation and Boltzmann transport (8 atoms, 11 bands, 595 irreducible k-points): 40 s on 4 vCPUs (AMD EPYC).", "Together these used 22 vCPU-minutes."]}}